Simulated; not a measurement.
{"formula": "C24H22ClNO3", "space_group": "P1", "property": "orbital make-up of the electronic states", "method": {"name": "r²SCAN+rVV10, with Löwdin's projections of the states", "program": "our DFT code", "known_error": "In our tests on 61 crystals, our DFT code and VASP agreed within 0.05 eV on a centre and 1 point on a share nine times in ten, but another choice of orbitals often changes a share by 10 to 60% of itself, and typically moves a centre by 0.1 eV, or by 0.3 for an early metal's d and 0.7 for a metal's p."}, "notes": ["Our DFT code projects the states on free atoms' orbitals, made orthogonal by Löwdin's method, and our own script averages over energy, so counts and shares are approximate.", "A shell's centre is the mean energy of the middle 80% of its filled states, over all its element's atoms, and its marks are the means around their 10% and 90% points. Its count includes its share of the bonds, so a formally empty shell has one too.", "Energies are from the valence-band top, and states are counted down to −12 eV. A shell may have gaps between its marks, so its centre is a mean and needn't be a level. Weight in a distant band can pull a mark far out, and the centre too.", "The shares of the highest filled and the lowest empty state are means over any states that are degenerate with them. Those within 0.3 eV can differ, since a flatter band nearby can outweigh that state.", "The rest of the states lies in shells that aren't named, such as most elements' outer s, or in no orbital, as between the atoms.", "The remaining notes are on the crystal's structure and ground state.", "In a crystal of molecules, the gap in r²SCAN+rVV10 was typically 35 to 45% narrower than by G₀W₀ in our tests."], "caution": "Some of these results are doubtful; see the notes after them.", "values": {"filled_shells": {"C 2p": {"electrons_per_atom": 2.8, "centre_eV": -4.9, "lower_mark_eV": -9.4, "upper_mark_eV": -1.2}, "H 1s": {"electrons_per_atom": 0.7, "centre_eV": -5.57, "lower_mark_eV": -10.0, "upper_mark_eV": -2.7}, "O 2p": {"electrons_per_atom": 4.4, "centre_eV": -3.84, "lower_mark_eV": -7.5, "upper_mark_eV": -0.8}, "N 2p": {"electrons_per_atom": 3.9, "centre_eV": -4.2, "lower_mark_eV": -9.7, "upper_mark_eV": 0.0}, "Cl 3p": {"electrons_per_atom": 5.1, "centre_eV": -3.3, "lower_mark_eV": -6.6, "upper_mark_eV": -1.6}}, "shares_within_0.3_eV_of_the_valence_band_top_percent": {"C 2p": 47, "N 2p": 37, "O 2p": 5, "H 1s": 4, "Cl 3p": 1, "the rest": 6}, "shares_within_0.3_eV_of_the_conduction_band_bottom_percent": {"C 2p": 78, "O 2p": 15, "H 1s": 2, "N 2p": 1, "the rest": 4}, "shares_of_the_highest_filled_state_percent": {"N 2p": 45, "C 2p": 35, "O 2p": 7, "H 1s": 4, "Cl 3p": 1, "the rest": 7}, "shares_of_the_lowest_empty_state_percent": {"C 2p": 78, "O 2p": 14, "H 1s": 2, "N 2p": 1, "the rest": 4}}, "structure": {"cell": {"a": 6.294, "b": 8.864, "c": 9.443, "alpha": 107.01, "beta": 104.85, "gamma": 96.55}, "sites": [["C", "1a", 0, 0, 0], ["C", "1a", 0.0115, 0.194, 0.4816], ["C", "1a", 0.0375, 0.4897, 0.3783], ["C", "1a", 0.0594, 0.3498, 0.2548], ["C", "1a", 0.0794, 0.9137, 0.1217], ["C", "1a", 0.1871, 0.7824, 0.519], ["C", "1a", 0.1908, 0.1002, 0.9834], ["C", "1a", 0.2314, 0.6274, 0.4708], ["C", "1a", 0.2246, 0.3678, 0.1886], ["C", "1a", 0.24, 0.7256, 0.938], ["C", "1a", 0.2541, 0.816, 0.0901], ["C", "1a", 0.2825, 0.2569, 0.0655], ["C", "1a", 0.3608, 0.9149, 0.6038], ["C", "1a", 0.391, 0.6276, 0.907], ["C", "1a", 0.4239, 0.8046, 0.2121], ["C", "1a", 0.4527, 0.6065, 0.515], ["C", "1a", 0.5811, 0.8932, 0.6439], ["C", "1a", 0.5593, 0.6204, 0.0314], ["C", "1a", 0.5768, 0.7068, 0.1837], ["C", "1a", 0.6261, 0.7391, 0.6014], ["C", "1a", 0.8192, 0.0909, 0.0411], ["C", "1a", 0.8344, 0.3078, 0.6675], ["C", "1a", 0.885, 0.2007, 0.21], ["C", "1a", 0.9607, 0.0948, 0.3131], ["H", "1a", 0.0154, 0.7983, 0.4849], ["H", "1a", 0.1082, 0.7296, 0.8402], ["H", "1a", 0.2857, 0.105, 0.3096], ["H", "1a", 0.268, 0.0397, 0.8979], ["H", "1a", 0.3314, 0.4866, 0.2325], ["H", "1a", 0.3259, 0.0353, 0.6342], ["H", "1a", 0.3768, 0.557, 0.7888], ["H", "1a", 0.4239, 0.3094, 0.0374], ["H", "1a", 0.4352, 0.8708, 0.3309], ["H", "1a", 0.49, 0.4873, 0.4823], ["H", "1a", 0.7176, 0.9969, 0.7069], ["H", "1a", 0.7055, 0.6952, 0.2788], ["H", "1a", 0.6684, 0.0016, 0.0194], ["H", "1a", 0.6651, 0.2906, 0.6762], ["H", "1a", 0.7965, 0.72, 0.6311], ["H", "1a", 0.7357, 0.2399, 0.2347], ["H", "1a", 0.7735, 0.1611, 0.9641], ["H", "1a", 0.8151, -0.0014, 0.2836], ["H", "1a", 0.8885, 0.4303, 0.6704], ["H", "1a", 0.9532, 0.2839, 0.7612], ["H", "1a", 0.9194, 0.9031, 0.889], ["H", "1a", 0.9285, 0.8278, 0.1067], ["O", "1a", 0.195, 0.2681, 0.5691], ["O", "1a", 0.8205, 0.1954, 0.5189], ["O", "1a", 0.8577, 0.4948, 0.4072], ["N", "1a", 0.1436, 0.0208, 0.2813], ["Cl", "1a", 0.756, 0.5026, 0.9972]], "relaxed_in": "r²SCAN+rVV10", "starting_structure": "a measured one from the Crystallography Open Database"}, "ground_state": {"method": "r²SCAN+rVV10", "program": "our DFT code", "energy_above_hull_meV_per_atom": 228, "magnetic_order": "none"}, "notes_on_the_results": {"notes": ["What a shell has below the lowest energy that is counted, as in the 2s bands of N, O and F, is left out, so its count can be short. That limit may run through a band here, so the marks and centres of H 1s may depend on it.", "The remaining notes are on the crystal's structure and ground state.", "Its volume ends 7% smaller than in the measured structure from which it began. The calculation leaves out thermal and zero-point expansion."]}, "run_times": {"this_property": ["Our DFT code, r²SCAN+rVV10 single point with density of states (51 atoms, 45 k-points, 490-point k-mesh for the density of states): 3.5 min on 16 vCPUs (AMD EPYC)."]}}